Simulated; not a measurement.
{"film": "amorphous In–Ga–Zn oxide (In:Ga:Zn = 2:1:1)", "defect": "two H in an oxygen vacancy", "method": "Plane-wave PAW DFT in VASP 6.6.1, with the potentials In_d, Ga_d_GW, Zn, O and H, at 450 eV, in a periodic amorphous cell of about 72 metal atoms, made self-consistent at the one k-point (¼, ¼, ¼). Each run begins with a rough one in PBEsol, which in a charged cell gives a BRMIX warning, as it starts from neutral atoms. Every run is a single point at a structure that r²SCAN relaxed in our DFT code, in a cell that a learned potential had quenched. A defect's structure is a minimum from a search about one site. It needn't be the lowest there, nor its charge the stable one. The cell has one defect for about 100 O, and a uniform background cancels any charge. Its O are matched to the perfect film's by the least movement, which also names any vacant site, and a distance from the defect is from the nearest of that site and its H. r²SCAN and LAK are meta-GGAs, and HSE06 is a screened hybrid. A hyperfine coupling, as ESR or ENDOR sees it, is between the cell's one unpaired electron and a nucleus, with the atoms at rest, scalar relativity and no spin–orbit coupling. It has an isotropic (Fermi contact) part and a dipolar one, and its principal values include both. The core's polarisation is included for O, and left out for the metals. The nuclear g-factors are 5.586 for ¹H, −0.758 for ¹⁷O, 1.231 for ¹¹⁵In, 1.344 for ⁶⁹Ga and 0.350 for ⁶⁷Zn, from PySCF's table. An atom's spin is that within its own sphere, so the atoms' spins add up to less than one, and H's small sphere holds only about 37% of a neutral H atom's. The spread is the share of the atoms over which the spin lies, by the participation ratio of their spins' sizes. The pattern's standard deviation is that in field of all the ESR lines together, resolved splittings included, from the couplings of all the cell's In, Ga and H, taken as those isotopes, over all directions, at a g of 2 and in a much greater field. It isn't one line's width, and where one nucleus gives most of it, ESR may see separate lines. In, Ga and Zn count as bonded to O within 2.65, 2.35 and 2.5 Å, and to H within 2.45, 2.2 and 2.25, and H to O within 1.3.", "film's_making": "The film is modelled by 8 cubic, periodic and stoichiometric cells of 171 atoms, with no surface and no hydrogen of their own. A learned potential cooled each from a melt, at 10 K/ps from 1,900 to 700 K, at no pressure. r²SCAN relaxed the cells to zero pressure, though a cube keeps a shear stress of about 1 GPa, and aged them: it put a vacancy (neutral, and +2) or a proton at each O, or a hydride beside each metal atom, relaxed, undid that and relaxed again, and kept any form that was over 0.04 eV lower with no O–O or metal–metal bond. A wider search can still find lower ones. A sputtered or ALD film isn't made so, and its structure may differ.", "known_errors": "Such a form is almost never the stable one, and many sites have none. Of about 2,100, 99% lay over the mean of the two neighbouring charges in HSE06, and a neutral H atom by 1.7 to 3.2 eV. In eight small radicals in r²SCAN, each element's largest principal values were on average within 3% of those of PySCF with all electrons. In another, whose spin lies in a p orbital of O, r²SCAN's isotropic part there was 50% too large, and HSE06's 4%. At a Zn with spin in its d shell, the core's term that is left out can exceed the isotropic coupling. In six defects' cells in r²SCAN, four k-points moved the largest isotropic coupling by at most 3%, though in three the gap closed, so a larger cell, which wasn't tried, might not hold the electron so. LAK's and HSE06's values are at r²SCAN's structure, and would differ at their own. No second code has repeated a film.", "lab_check": "Against the largest principal values at ten nuclei, of interstitial Zn in ZnSe, H in CaF₂, muonium in MgO and the radicals ZnH, GaO and InO, HSE06's median miss was 5%, with eight within 30%, which passes our bars of 15% and three quarters. r²SCAN's was 5%, and LAK's 6%. But the only Ga and In among them, in GaO and InO, were 46 and 68% too small in HSE06, 30 and 44% in r²SCAN, and 10 and 12% in LAK. We found no measured coupling of a vacancy, or in a film.", "series": "Hyperfine couplings: pairs of H in oxygen vacancies in amorphous In–Ga–Zn oxide (In:Ga:Zn = 2:1:1)", "cell": {"name": "cell 4, site 132", "atoms_with_no_defect": "In36 Ga18 Zn18 O99", "side_Å": 13.0, "film's_density_g/cm³": 6.1}, "charge": "+1", "hydrogen_is": "two H on metals", "metals_about_the_vacant_site_in_the_perfect_film": "InGaZn2", "about_this_form": ["This form is a minimum in r²SCAN, but not in HSE06. Relaxing it in HSE06 in our DFT code led to another structure, with a move of 2.1 Å and a formation energy about 2.6 eV lower, whose highest electron lies in the conduction band. All values here, HSE06's included, are at r²SCAN's structure."], "electrons": "one fewer than O²⁻, OH⁻, H⁻ and H₂ need, as with a neutral H atom or a hole on O", "energy_over_the_mean_of_the_two_neighbouring_charges'_forms_in_HSE06_in_dft,_which_is_positive_if_this_form_is_never_the_stable_one_eV": 2.32, "spin's_spread": {"r²SCAN": 0.066, "LAK": 0.066, "HSE06": 0.053}, "atom_with_the_most_spin_in_its_sphere": {"r²SCAN": "O 78", "LAK": "O 78", "HSE06": "H 170"}, "nuclei,_which_are_any_H_and_the_atoms_with_the_most_spin_or_contact_density": [{"nucleus": "¹H of atom 170", "neighbours_(and_how_many_O_each_metal_has)": "Zn at 1.67 Å (4 O), In at 1.94 Å (4 O); nearest O at 2.53 and 2.73 Å; H at 2.11 Å", "spin_in_s,_p_and_d": {"r²SCAN": "0.119 0.000 0.000", "LAK": "0.117 0.000 0.000", "HSE06": "0.151 0.000 0.000"}, "isotropic_coupling_MHz": {"HSE06": 575}, "principal_values_MHz": {"HSE06": [573, 576, 576]}}, {"nucleus": "¹H of atom 171", "neighbours_(and_how_many_O_each_metal_has)": "Ga at 1.74 Å (4 O), In at 1.89 Å (4 O); nearest O at 2.45 and 2.48 Å; H at 2.11 Å", "spin_in_s,_p_and_d": {"r²SCAN": "0.100 0.000 0.000", "LAK": "0.096 0.000 0.000", "HSE06": "0.116 0.000 0.000"}, "isotropic_coupling_MHz": {"HSE06": 443}, "principal_values_MHz": {"HSE06": [439, 442, 446]}}, {"nucleus": "¹⁷O of atom 78", "neighbours_(and_how_many_O_each_metal_has)": "Zn at 1.94 Å (4 O), Zn at 1.97 Å (4 O), In at 2.19 Å (5 O), In at 2.32 Å (6 O)", "from_the_defect_Å": 2.53, "in_the_perfect_film": "Zn at 1.95 Å (4 O), Zn at 1.97 Å (4 O), In at 2.19 Å (5 O), In at 2.30 Å (6 O)", "moved_from_there_Å": 0.21, "spin_in_s,_p_and_d": {"r²SCAN": "0.004 0.126 0.000", "LAK": "0.004 0.135 0.000", "HSE06": "0.004 0.129 0.000"}, "isotropic_coupling_MHz": {"HSE06": -24.9}, "principal_values_MHz": {"HSE06": [-0.3, -1.0, -73.4]}}, {"nucleus": "⁶⁷Zn of atom 57", "neighbours": "O at 1.94, 1.95, 2.05 and 2.27 Å; H at 1.67 Å; nearest metal In at 2.99 Å", "from_the_defect_Å": 1.67, "in_the_perfect_film": "O at 1.95, 2.00, 2.03 and 2.03 Å; nearest metal Zn at 2.90 Å", "moved_from_there_Å": 0.31, "spin_in_s,_p_and_d": {"r²SCAN": "-0.012 0.010 0.074", "LAK": "-0.013 0.008 0.080", "HSE06": "-0.013 0.015 0.065"}, "isotropic_coupling_MHz": {"HSE06": -62.0}, "principal_values_MHz": {"HSE06": [-47.8, -58.7, -79.4]}}, {"nucleus": "¹⁷O of atom 120", "neighbours_(and_how_many_O_each_metal_has)": "Zn at 1.92 Å (4 O), Zn at 1.95 Å (4 O), In at 2.20 Å (5 O), In at 2.28 Å (5 O)", "from_the_defect_Å": 2.63, "in_the_perfect_film": "Zn at 2.00 Å (5 O), Zn at 2.03 Å (4 O), In at 2.11 Å (5 O), In at 2.19 Å (5 O)", "moved_from_there_Å": 0.18, "spin_in_s,_p_and_d": {"r²SCAN": "0.002 0.067 0.000", "LAK": "0.002 0.072 0.000", "HSE06": "0.002 0.061 0.000"}, "isotropic_coupling_MHz": {"HSE06": -13.5}, "principal_values_MHz": {"HSE06": [-1.4, -1.7, -37.3]}}, {"nucleus": "⁶⁹Ga of atom 38", "neighbours": "O at 1.82, 1.83, 1.88 and 2.10 Å; H at 1.74 Å; nearest metal Ga at 2.98 Å", "from_the_defect_Å": 1.74, "in_the_perfect_film": "O at 1.82, 1.83, 1.87 and 1.87 Å; nearest metal Ga at 2.98 Å", "moved_from_there_Å": 0.45, "spin_in_s,_p_and_d": {"r²SCAN": "-0.003 0.009 0.015", "LAK": "-0.002 0.008 0.014", "HSE06": "-0.003 0.012 0.016"}, "isotropic_coupling_MHz": {"HSE06": -70.4}, "principal_values_MHz": {"HSE06": [-41.5, -83.7, -86.0]}}, {"nucleus": "¹¹⁵In of atom 10", "neighbours": "O at 2.05, 2.12, 2.19 and 2.24 Å; H at 1.89 and 1.94 Å; nearest metal Zn at 2.96 Å", "from_the_defect_Å": 1.83, "in_the_perfect_film": "O at 2.02, 2.06, 2.07, 2.21 and 2.22 Å; nearest metal Zn at 2.92 Å", "moved_from_there_Å": 0.25, "spin_in_s,_p_and_d": {"r²SCAN": "-0.013 -0.007 0.023", "LAK": "-0.013 -0.009 0.023", "HSE06": "-0.019 -0.009 0.026"}, "isotropic_coupling_MHz": {"HSE06": -511}, "principal_values_MHz": {"HSE06": [-485, -522, -527]}}, {"nucleus": "¹¹⁵In of atom 16", "neighbours": "O at 2.06, 2.13, 2.14, 2.19 and 2.24 Å; nearest metal Zn at 2.99 Å", "from_the_defect_Å": 4.34, "in_the_perfect_film": "O at 2.07, 2.10, 2.18, 2.19 and 2.31 Å; nearest metal Zn at 3.08 Å", "moved_from_there_Å": 0.2, "spin_in_s,_p_and_d": {"r²SCAN": "-0.001 0.000 0.001", "LAK": "-0.001 -0.001 0.001", "HSE06": "-0.001 0.000 0.001"}, "isotropic_coupling_MHz": {"HSE06": -29.3}, "principal_values_MHz": {"HSE06": [-27.1, -30.1, -30.7]}}], "ESR_pattern's_standard_deviation_mT": {"whole": {"r²SCAN": 41.1, "LAK": 38.0, "HSE06": 54.4}, "without_the_nucleus_that_adds_most": {"r²SCAN": 12.6, "LAK": 12.7, "HSE06": 14.4}}, "run_times": ["r²SCAN single point with spin, and hyperfine couplings, in VASP (172 atoms): 1,967 s on 16 vCPUs (Intel Xeon).", "LAK single point with spin, and hyperfine couplings, in VASP (172 atoms): 3,683 s on 16 vCPUs (Intel Xeon).", "HSE06 single point with spin, and hyperfine couplings, in VASP (172 atoms): 3,818 s on 32 vCPUs (AMD EPYC)."]}